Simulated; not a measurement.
{"formula": "BiAuF6", "space_group": "P4_12_12", "property": "refractive index and optical absorption", "method": {"name": "r²SCAN by independent particles, moved to HSE06's gap, without excitons, local fields, phonons or spin–orbit coupling", "program": "dft", "known_error": "In our tests on 54 crystals with direct gaps over 1.2 eV, it missed the refractive index measured below the gap by 3% on average, while Abbe numbers were about a quarter too high, and absorption near the edge was often only half the measured."}, "notes": ["Local fields would lower the index and the absorption most for light polarised perpendicular to its layers. In our tests on four layered semiconductors, that index less the one within the layers was 0.2 to 0.6 too high, so a large birefringence may be half the real one, and a small one many times too small or of the wrong sign. If p, d or f levels of Bi and Au form a band edge, spin–orbit coupling mixes them, which can brighten a weak or forbidden transition, though not one that parity forbids, and can shrink the spread between polarisations.", "The onsets share the error of HSE06's gap. In our tests on 150 semiconductors to which it gave 1 to 4 eV, HSE06 missed the measured gap by 0.3 eV on average, and was up to about 1 eV too narrow in ionic ones.", "The remaining notes are on the crystal's structure and ground state.", "In our tests on compounds of Rh, Ir, Pd, Pt or Au with oxygen or a halogen, the gap in r²SCAN was typically 30 to 50% narrower than HSE06's, which may itself be too wide."], "caution": "The crystal's structure or ground state is in some doubt; see the notes after the results.", "structure": {"cell": {"a": 5.905, "c": 29.665}, "sites": [["Bi", "8b", 0.1043, 0.3874, 0.2705], ["Au", "8b", 0.0126, 0.7488, 0.6389], ["F", "4a", 0.1063, 0.1063, 0], ["F", "4a", 0.7248, 0.7248, 0], ["F", "8b", 0.0504, 0.5093, 0.1007], ["F", "8b", 0.0736, 0.0163, 0.6744], ["F", "8b", 0.0967, 0.8806, 0.9142], ["F", "8b", 0.0965, 0.2967, 0.7558], ["F", "8b", 0.0977, 0.4193, 0.1909]], "relaxed_in": "r²SCAN", "starting_structure": "a guess, made by putting other elements into another crystal's structure, and relaxing or resizing it with learned potentials"}, "values": {"refractive_index_at_long_wavelengths": 1.74, "electronic_permittivity": 3.04, "refractive_index_at_589_nm": 1.79, "refractive_index_at_589_nm_by_polarisation": {"across c": 1.75, "along c": 1.86}, "birefringence_at_long_wavelengths": 0.087, "birefringence_at_589_nm": 0.109, "abbe_number": 21, "onset_of_direct_absorption_at_1_per_μm_eV": 3.04, "onset_above_band_gap_eV": 0.07, "onset_of_direct_absorption_at_10_per_μm_eV": 5.54, "direct_absorption_at_589_nm_per_μm": 0, "efficiency_of_an_ideal_solar_cell_0.5_μm_thick_by_direct_absorption_percent": 4.0}, "ground_state": {"method": "r²SCAN", "program": "dft", "energy_above_hull_meV_per_atom": 0, "magnetic_order": "none"}, "notes_on_the_results": {"notes": ["Every transition is moved up by 1.09 eV, which makes the least direct gap 2.98 eV, as in HSE06. That is also its band gap, to within 0.02 eV.", "The transition across r²SCAN's least direct gap, at Γ, is weak: its Kane energy 2|p|²/m is 0.13 eV, as a mean over polarisations (0.01 across c and 0.38 along c). That is summed over the 3 transitions within about 0.03 eV of the lowest. No transition at that point up to 3.0 eV higher has a mean Kane energy of 1 eV.", "Some polarisation reaches 1 per μm at 3.00 eV, and at 3.11 eV all of them do, a spread of 0.11 eV. By axis, it is first reached at 3.11 eV across c and 3.00 eV along c.", "Up to 10 eV, the mean ε₂, smoothed by 0.1 eV, has peaks of 0.49 at 3.8 eV and 7.6 at 7.4 eV.", "Sunlight (AM1.5G) offers 2.1 mA/cm² above the band gap of 2.97 eV, of which a film 500 nm thick on a mirror, with no reflection at its front, absorbs 1.6. With only the radiative loss of a perfect absorber with that gap, a film's efficiency would be 4.0%.", "The remaining notes are on the crystal's structure and ground state.", "The crystal's relaxation moved far from the starting structure."]}, "run_times": {"this_property": ["HSE06 single point with band energies (64 atoms, 9 k-points, bands at 2 k-points): 1.8 min on 32 vCPUs (Intel Xeon).", "r²SCAN single point with independent-particle optics (64 atoms, 25 k-points, 514 bands, k·p interpolation between the k-points): 2.3 min on 16 vCPUs (Intel Xeon).", "r²SCAN single point with independent-particle optics (64 atoms, 25 k-points, 1 k-point for the optics, 94 empty bands): 77 s on 16 vCPUs (Intel Xeon).", "Together these used 1.9 vCPU-hours."]}}